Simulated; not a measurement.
{"formula": "NbVAu", "space_group": "Fmm2", "property": "orbital make-up of the electronic states", "method": {"name": "r²SCAN, with Löwdin's projections of the states", "program": "our DFT code", "known_error": "In our tests on 61 crystals, our DFT code and VASP agreed within 0.05 eV on a centre and 1 point on a share nine times in ten, but another choice of orbitals often changes a share by 10 to 60% of itself, and typically moves a centre by 0.1 eV, or by 0.3 for an early metal's d and 0.7 for a metal's p."}, "notes": ["Our DFT code projects the states on free atoms' orbitals, made orthogonal by Löwdin's method, and our own script averages over energy, so counts and shares are approximate.", "A shell's centre is the mean energy of the middle 80% of its filled states, over all its element's atoms, and its marks are the means around their 10% and 90% points. Its count includes its share of the bonds, so a formally empty shell has one too.", "Energies are from the Fermi level, and states are counted down to −12 eV, or −17 for Nb 4d and V 3d. A shell may have gaps between its marks, so its centre is a mean and needn't be a level. Weight in a distant band can pull a mark far out, and the centre too.", "Densities of states are of both spins, and are converged to about 5%, except beside narrow peaks and in dips. Those at the Fermi level are averaged over about 0.1 eV, so beside a steep edge they take in its tail.", "The rest of the states lies in shells that aren't named, such as most elements' outer s, or in no orbital, as between the atoms. Most metals' empty p shells aren't projected on, so their neighbours' counts and shares take in part of that weight.", "These states are calculated without spin–orbit coupling, which would split Au 5d."], "caution": "The crystal's structure or ground state is in some doubt; see the notes after the results.", "structure": {"cell": {"a": 3.535, "b": 4.196, "c": 13.213}, "sites": [["Nb", "4a", 0, 0, 0], ["V", "4a", 0, 0, 0.3377], ["Au", "4a", 0, 0, 0.6763]], "relaxed_in": "r²SCAN", "starting_structure": "a calculated one from the Alexandria database"}, "values": {"filled_shells": {"Nb 4d": {"electrons_per_atom": 4.4, "centre_eV": -2.06, "lower_mark_eV": -4.7, "upper_mark_eV": -0.6}, "V 3d": {"electrons_per_atom": 3.9, "centre_eV": -1.43, "lower_mark_eV": -3.6, "upper_mark_eV": -0.4}, "Au 5d": {"electrons_per_atom": 9.6, "centre_eV": -5.34, "lower_mark_eV": -6.8, "upper_mark_eV": -3.2}}, "states_at_the_fermi_level_per_eV_per_atom": 0.64, "mean_states_per_eV_per_atom_in_ranges_from_the_fermi_level": {"−1.5 to 0 eV": 0.98, "−0.3 to 0 eV": 0.69, "0 to 0.3 eV": 0.59, "0 to 1.5 eV": 0.78}, "shares_at_the_fermi_level_percent": {"V 3d": 41, "Nb 4d": 33, "Au 5d": 6, "the rest": 20}, "states_at_the_fermi_level_per_eV_per_atom_of_its_element": {"Nb 4d": 0.63, "V 3d": 0.79, "Au 5d": 0.12}}, "ground_state": {"method": "r²SCAN", "program": "our DFT code", "energy_above_hull_meV_per_atom": 90, "magnetic_order": "antiferromagnetic"}, "notes_on_the_results": {"notes": ["Within 1.5 eV of the Fermi level the density of states, per eV and atom and averaged over about 0.1 eV, is highest (1.45) at the upper end of that range. Within 1.5 eV of the Fermi level it is lowest (0.52) at +1.10 eV.", "The remaining notes are on the crystal's structure and ground state.", "Only some starts reach its moments, and DFT often gives such a metal moments that the real one lacks, so this one's may not be real."]}, "run_times": {"this_property": ["Our DFT code, r²SCAN single point with density of states (6 atoms, 900 k-points, 5,776-point k-mesh for the density of states, spin-polarised): 3.2 min on 16 vCPUs (Intel Xeon)."]}}